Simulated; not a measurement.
{"formula": "KCr3(SO4)2(OH)6", "space_group": "R-3m", "property": "Bader charges", "method": {"name": "r²SCAN+U (U = 1 eV on Cr), with Bader's analysis of the density", "program": "our DFT code", "known_error": "In our tests on over 100 crystals, our DFT code's and VASP's mean charges of an element differed by 0.01 e in the median, and by about 0.3 e at most, in perchlorates, where our DFT code's match a calculation with all the electrons."}, "notes": ["Sites are numbered by element in the order of the structure's list, and are given only where an element's atoms differ by 0.05 e or more.", "A Bader charge is not an oxidation state: in a salt it's usually smaller, and in an alloy it also counts how the atoms share the space.", "Our own script averages the atoms' charges, and gives any maximum of the density on a bond between two like atoms of a non-metal or metalloid to those atoms.", "The remaining notes are on the crystal's structure and ground state.", "In our tests on oxides, the gap in r²SCAN with a U missed measured ones by 0.5 eV on average, and was about as often too wide as too narrow.", "r²SCAN+U can choose the wrong magnetic order, or give one to a crystal that really has none."], "caution": "The crystal's structure or ground state is in some doubt; see the notes after the results.", "values": {"mean_charges_e": {"K": 0.88, "Cr": 1.96, "H": 0.62, "S": 4.09, "O": -1.33}, "charges_of_unlike_sites_e": {"O1": -1.41, "O2": -1.39, "O3": -1.24}, "mean_basin_volumes_Å3": {"K": 17.4, "Cr": 7.7, "H": 2.0, "S": 3.5, "O": 14.4}}, "structure": {"cell": {"a": 7.244, "c": 17.184}, "sites": [["K", "3a", 0, 0, 0], ["Cr", "9d", 0.5, 0, 0.5], ["H", "18h", 0.1358, 0.8642, 0.5557], ["S", "6c", 0, 0, 0.3055], ["O", "6c", 0, 0, 0.3904], ["O", "18h", 0.1119, 0.8881, 0.7232], ["O", "18h", 0.1277, 0.8723, 0.1354]], "relaxed_in": "r²SCAN+U (U = 1 eV on Cr)", "starting_structure": "a calculated one from the Materials Project"}, "ground_state": {"method": "r²SCAN+U", "program": "our DFT code", "energy_above_hull_meV_per_atom": 0, "magnetic_order": "ferrimagnetic", "kind_of_order_is_decided_in_this_method": false}, "notes_on_the_results": {"notes": ["The remaining notes are on the crystal's structure and ground state.", "The magnetic order is undecided, since the lowest states are too close to rank with confidence.", "The gap depends on the order: in r²SCAN+U and on the same k-points, another state, with opposed spins and no net moment, has a gap that is 0.29 eV wider."]}, "run_times": {"this_property": ["Our DFT code, r²SCAN+U single point with Bader charges (26 atoms, 6×6×6 k-mesh, spin-polarised): 54 s on 16 vCPUs (AMD EPYC)."]}}